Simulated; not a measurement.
{"formula": "CuAgZnAl", "space_group": "P4mm", "property": "plasma frequency and Fermi velocity", "method": {"name": "r²SCAN", "program": "The DFT code and BoltzTraP2 26.3.1", "known_error": "In our tests on 28 metals, its plasma frequencies missed the measured ones by 13% in the median and were mostly too high, most of all in the magnets Fe and FeSn, at 1.7 and 2.6 times the measured."}, "notes": ["BoltzTraP2 interpolated the bands from 312 irreducible k-points. The sums over the Fermi surface are at 300 K, without spin–orbit coupling. The plasma frequency is Drude's, unscreened. All electrons are taken to have one mean free path λ, which isn't calculated. Correlations that make electrons heavier are left out."], "structure": {"cell": {"a": 2.957, "c": 6.504}, "sites": [["Cu", "1a", 0, 0, 0], ["Ag", "1a", 0, 0, 0.5034], ["Zn", "1b", 0.5, 0.5, 0.7784], ["Al", "1b", 0.5, 0.5, 0.2225]], "relaxed_in": "r²SCAN", "starting_structure": "a calculated one from the Alexandria database"}, "values": {"plasma_frequency_eV": 7.69, "rms_fermi_velocity_1e5_m_per_s": 12.9, "resistivity_times_mean_free_path_1e-16_ohm_m2": 11.2, "lowest_plasma_frequency_eV": 7.27, "highest_plasma_frequency_eV": 7.89, "resistivity_times_mean_free_path_along_best_axis_1e-16_ohm_m2": 10.8, "resistivity_times_mean_free_path_along_worst_axis_1e-16_ohm_m2": 12.3}, "ground_state": {"method": "r²SCAN", "program": "dft", "energy_above_hull_meV_per_atom": 50, "magnetic_order": "none"}, "notes_on_the_results": {"notes": ["The plasma frequency is 7.89 eV in the ab plane and 7.27 along c, with a root mean square of 7.69. On their own k-mesh, these sums have 0.19 states per eV and atom at the Fermi level.", "The resistivity times λ is 10.8 × 10⁻¹⁶ Ω m² in the ab plane and 12.3 along c, with a harmonic mean of 11.2."]}, "run_times": {"this_property": ["r²SCAN single point with band energies, 3 runs (4 atoms, 768 k-points): from 14 s (bands at 126 k-points) to 16 s (bands at 312 k-points) on 4 vCPUs (AMD EPYC), summing to 44 s.", "BoltzTraP2, band interpolation and Boltzmann transport, 2 runs (4 atoms, 3 bands): 6 s (312 irreducible k-points) and 7 s (126 irreducible k-points) on 4 vCPUs (AMD EPYC).", "Together these used 3.8 vCPU-minutes."]}}